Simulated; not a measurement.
{"formula": "C14H14Cl2N2OZn", "space_group": "P-1", "property": "band gap", "method": {"name": "HSE06, without phonons or spin–orbit coupling, but for the values that name the coupling", "program": "dft", "known_error": ""}, "notes": ["Coordinates of k are in the reciprocal axes of the conventional cell."], "structure": {"cell": {"a": 7.546, "b": 9.045, "c": 10.503, "alpha": 94.26, "beta": 92.38, "gamma": 95.7}, "sites": [["N", "2i", 0.2306, 0.4102, 0.1889], ["N", "2i", 0.2549, 0.5665, 0.9825], ["H", "2i", 0.0394, 0.2495, 0.492], ["H", "2i", 0.0881, 0.4277, 0.5752], ["H", "2i", 0.1404, 1.0157, 0.5788], ["H", "2i", 0.1531, 0.9998, 0.8141], ["H", "2i", 0.1583, 0.8342, 0.9912], ["H", "2i", 0.236, 0.1263, 0.3776], ["H", "2i", 0.2632, 0.3118, 0.5496], ["H", "2i", 0.2362, 0.8812, 0.4765], ["H", "2i", 0.3302, 0.3755, 0.8819], ["H", "2i", 0.3728, 0.0184, 0.5745], ["H", "2i", 0.3288, 0.0002, 0.1796], ["H", "2i", 0.3555, 0.1431, 0.9814], ["H", "2i", 0.3437, 0.662, 0.5637], ["H", "2i", 0.3527, 0.4975, 0.7381], ["Zn", "2i", 0.2207, 0.632, 0.1729], ["C", "2i", 0.1387, 0.3455, 0.5098], ["C", "2i", 0.1989, 0.8904, 0.7984], ["C", "2i", 0.2022, 0.798, 0.8978], ["C", "2i", 0.2153, 0.3355, 0.2929], ["C", "2i", 0.2485, 0.9442, 0.5699], ["C", "2i", 0.2499, 0.8435, 0.6767], ["C", "2i", 0.2485, 0.1855, 0.2923], ["C", "2i", 0.257, 0.6553, 0.8781], ["C", "2i", 0.2791, 0.3408, 0.0796], ["C", "2i", 0.2909, 0.4297, 0.9704], ["C", "2i", 0.2997, 0.1153, 0.1803], ["C", "2i", 0.3152, 0.1931, 0.0711], ["C", "2i", 0.3044, 0.7004, 0.658], ["C", "2i", 0.3086, 0.6071, 0.7565], ["O", "2i", 0.1681, 0.4175, 0.3938], ["Cl", "2i", 0.0083, 0.2447, 0.7823], ["Cl", "2i", 0.4708, 0.7554, 0.264]], "relaxed_in": "r²SCAN+rVV10", "starting_structure": "a measured one from the Crystallography Open Database"}, "values": {"band_gap_eV": 2.65, "gap_type": "indirect, but nearly direct", "valence_top_at": "zone-boundary point k = (0, 0.5, −0.5)", "conduction_bottom_at": "Γ", "least_direct_gap_eV": 2.67, "least_direct_gap_at": "Γ", "band_gap_with_spin_orbit_eV": 2.65}, "ground_state": {"method": "r²SCAN+rVV10", "program": "dft", "energy_above_hull_meV_per_atom": 194, "band_gap_eV": 2.01, "magnetic_order": "none"}, "notes_on_the_results": {"notes": ["Spin–orbit coupling doesn't change the gap in r²SCAN on this structure, and so is taken not to change HSE06's.", "The remaining notes are on the crystal's structure and ground state.", "Its volume ends 7% smaller than in the measured structure from which it began. The calculation leaves out thermal and zero-point expansion."]}, "run_times": {"this_property": ["HSE06 single point with band energies (68 atoms, 12 k-points, bands at 6 k-points): 44 s on 32 vCPUs (Intel Xeon).", "r²SCAN single point, 2 runs (68 atoms): 15 s (12 k-points) and 34 s (60 k-points) on 16 vCPUs (Intel Xeon).", "r²SCAN single point with band energies, 2 runs (68 atoms, 12 k-points): 12 s (bands at 16 k-points) and 54 s (bands at 82 k-points) on 16 vCPUs (Intel Xeon).", "r²SCAN+SOC single point with band energies (68 atoms, 12 k-points, with a search for the band edges over many further k-points): 43 s on 16 vCPUs (Intel Xeon).", "Together these used 66 vCPU-minutes.", "Of these, the runs added for a study of the band edges with spin–orbit coupling (methods run: r²SCAN, r²SCAN+SOC) used 42 vCPU-minutes.", "A calculation may also rest on runs that weren't added for it."]}}